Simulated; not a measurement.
{"title": "H* + H* → H₂(g), at two neighbouring top atoms (Ga–H and Ga–H) on H-covered GaN(0001), with one Si atom in the nearest like top site that isn't bonded to the site", "sort": "recombinative desorption", "process": "epitaxy on GaN from the vapour, or its doping, pretreatment or contamination", "equation": "H* + H* → H₂(g)", "surface": "H-covered GaN(0001), with one Si atom in the nearest like top site that isn't bonded to the site: the face that ends in Ga. Three top atoms in four bear H. The site is two neighbouring top atoms (Ga and Ga), which each bear H. In the equation, * marks a group on the surface.", "series": [{"series": "recombinative desorption, as a guest atom changes (reaction: H* + H* → H₂(g); crystal: GaN; face: (0001); cover of the other sites: H; at two neighbouring top atoms (Ga–H and Ga–H), with one top atom in four uncovered)", "what_changes": "a guest atom", "here": "with one Si atom in the nearest like top site that isn't bonded to the site"}, {"series": "recombinative desorption, as the reaction changes (crystal: GaN; face: (0001); cover of the other sites: H; site: two neighbouring top atoms; a guest atom: with one Si atom in the nearest like top site that isn't bonded to the site)", "what_changes": "the reaction", "here": "H* + H* → H₂(g), at two neighbouring top atoms (Ga–H and Ga–H), with one top atom in four uncovered"}], "method": {"slab": "The slab has 8 atomic layers, and was built at the bulk's r²SCAN+rVV10 lattice constants. Its lowest two layers are held, as is the underside's ending of H on three dangling bonds in four and BF₃ on the fourth. The top's reconstruction and cover were chosen, and weren't tested against others. For this record DFT relaxed all but the 45 held atoms of the slab's 126 (Ga₄₇B₃SiN₄₈H₁₈F₉), in a periodic cell of 11.01 by 11.01 Å at 120° (1.05 nm²) that is 25 Å high.", "dft": "Plane-wave PAW DFT in our DFT code, with a cutoff of 570 eV (around which the plane waves fade out), a 2×2 mesh of k-points shifted from Γ by 0.5 and 0.5 of a step, Gaussian smearing of 0.02 eV and a dipole correction. Each gas is one molecule in a box, at the same cutoff. Structures were converged on r²SCAN+rVV10's own forces, to 0.03 eV/Å unless a doubt says otherwise, by our optimiser, in which a learned potential only chooses the next point. Each energy is then a single point with a search for lower electronic states, magnetic ones included. The values in HSE06-D3(BJ), rev-vdW-DF2, RPBE and ωB97M-V are such single points on r²SCAN+rVV10's structures, and not those methods' own minima or saddles. RPBE has no dispersion term, so can put a state that dispersion binds, as it does a large adsorbed molecule, far too high.", "search": "Paths were searched with the potential PET-MAD (PET-MAD-S 1.6, learned from r²SCAN without spin), with D3(BJ) added. From 1 choice of reacting atoms it relaxed 95 poses with the bonds half made, tried to climb from 1 of them to saddles, and drove the bonds from 10 other starts, and found 11 paths, repeats included. One of the lowest paths was then tried in DFT. Each saddle has a negative curvature in DFT, and was followed down on both sides. A lower path, or another reaction altogether, may exist.", "zero_point_terms": "They are harmonic, from the vibrations of 9 atoms at and around the reacting bonds, with all the others held. Each is for r²SCAN+rVV10's own states, and needn't suit a method whose value is between others.", "warnings": "The optimiser's points go through the program's interface for dynamics, which can warn of a trajectory's energy whenever the search jumps to an unrelated structure. A real change of electronic state at a given structure shows against its single point, and is then listed as a doubt."}, "known_errors": ["This sort of step missed our check against measurements. Against 6 measured barriers to the desorption of H₂ from Si, Ge and diamond, and of HCl and HBr from Ge, with zero-point terms added and the lowest of our mechanisms for each, r²SCAN+rVV10 was off by 0.33 eV on average (15% of their mean size), and too high in 4. On the same structures the error was 0.34 eV (15%) in HSE06-D3(BJ), 0.43 eV (19%) in rev-vdW-DF2, 0.49 eV (21%) in RPBE. Of 8 differences over 0.3 eV between those cases, r²SCAN+rVV10 had the right sign in 8, and was off by 0.63 eV (39%) on average. Most of the references rest on desorption peaks with an assumed prefactor, and are uncertain by about 15%. The largest misses, on diamond, are each for one mechanism. ", "In 94 random steps of this kind, a second search with two to four times the tries found a path more than 0.1 eV lower, or one with no barrier, in 6, where barriers averaged 1.0 eV. Six slower ones hadn't ended, and neither search can find a mechanism that wasn't among its routes.", "On our structures, mostly of non-metals, VASP's single points repeated 133 of r²SCAN+rVV10's barriers to 0.008 eV on average (1% of their mean size), and 159 reaction energies to 0.012 eV (1%). A finer k-mesh moved such values by under 0.01 eV on average (under 1%), and by 0.17 eV at most.", "Energies are electronic ones, extrapolated to no smearing, with no zero-point, thermal or entropy terms and no spin–orbit coupling. They hold for this slab and coverage, and the slab's size wasn't varied for this case."], "doubts": ["Some of these results are doubtful; see the notes after them."], "reacting_bonds": {"site_and_mechanism": "the two groups join and leave", "bonds_to_form": ["H125–H126"], "bonds_to_break": ["Ga6–H125", "Ga3–H126"]}, "outcome": "One saddle was found on the path. The path's largest rise is from the surface before the step to the products apart.", "values": [{"quantity": "barrier", "definition": "The energy of the saddle less that of the surface before the step.", "eV": {"r²SCAN+rVV10": 2.11, "HSE06-D3(BJ)": 2.16, "rev-vdW-DF2": 1.82, "RPBE": 1.84, "ωB97M-V": 2.29}, "agreement": "The slab's 4 methods with dispersion span 0.47 eV, or 22% of r²SCAN+rVV10's value.", "zero_point_term_to_add_eV": {"r²SCAN+rVV10": -0.04}}, {"quantity": "reverse barrier", "definition": "The energy of the saddle less that of the path's end.", "eV": {"r²SCAN+rVV10": 0.05, "HSE06-D3(BJ)": 0.07, "rev-vdW-DF2": 0.07, "RPBE": 0.1, "ωB97M-V": 0.19}, "agreement": "The slab's 4 methods with dispersion span 0.14 eV.", "zero_point_term_to_add_eV": {"r²SCAN+rVV10": 0.0}}, {"quantity": "largest rise", "definition": "Each method's own largest rise from one state to a later one, between the reactants and the products, among the states that it calculated. In r²SCAN+rVV10 it's from the surface before the step to the products apart.", "eV": {"r²SCAN+rVV10": 2.24, "HSE06-D3(BJ)": 2.39, "rev-vdW-DF2": 2.03, "RPBE": 1.84, "ωB97M-V": 2.54}, "agreement": "The slab's 4 methods with dispersion span 0.51 eV, or 23% of r²SCAN+rVV10's value.", "zero_point_term_to_add_eV": {"r²SCAN+rVV10": -0.13}}, {"quantity": "reaction energy", "definition": "The energy of the products apart less that of the surface before the step. It's negative where the step releases energy. The surface after is the lowest of 2 relaxed forms.", "eV": {"r²SCAN+rVV10": 2.24, "HSE06-D3(BJ)": 2.39, "rev-vdW-DF2": 2.03, "RPBE": 1.81, "ωB97M-V": 2.54}, "agreement": "The slab's 4 methods with dispersion agree on the sign, and span 0.51 eV, or 23% of r²SCAN+rVV10's value. RPBE, without dispersion, has the same sign as r²SCAN+rVV10.", "zero_point_term_to_add_eV": {"r²SCAN+rVV10": -0.13}}, {"quantity": "reaction energy before anything leaves", "definition": "The energy of the path's end less that of the surface before the step.", "eV": {"r²SCAN+rVV10": 2.07, "HSE06-D3(BJ)": 2.09, "rev-vdW-DF2": 1.75, "RPBE": 1.74, "ωB97M-V": 2.1}, "agreement": "The slab's 4 methods with dispersion agree on the sign, and span 0.35 eV, or 17% of r²SCAN+rVV10's value. RPBE, without dispersion, has the same sign as r²SCAN+rVV10.", "zero_point_term_to_add_eV": {"r²SCAN+rVV10": -0.04}}, {"quantity": "desorption energy of what leaves", "definition": "The energy of the products apart less that of the path's end. It includes the surface's relaxation afterwards, and no barrier to it was searched for.", "eV": {"r²SCAN+rVV10": 0.17, "HSE06-D3(BJ)": 0.3, "rev-vdW-DF2": 0.28, "RPBE": 0.07, "ωB97M-V": 0.43}, "agreement": "The slab's 4 methods with dispersion agree on the sign, and span 0.26 eV, or 153% of r²SCAN+rVV10's value. RPBE, without dispersion, has the same sign as r²SCAN+rVV10.", "zero_point_term_to_add_eV": {"r²SCAN+rVV10": -0.09}}], "rate_constants": {"about": "log₁₀ of rates in s⁻¹ over one saddle at one site, by harmonic transition-state theory. Each takes its method's energies, and r²SCAN+rVV10's quantum vibrations of the atoms that the zero-point terms cover, with those under 50 cm⁻¹ raised to that. The spread is that of the methods with dispersion. It isn't the whole error, since tunnelling, other paths, anharmonic motion and the other atoms' entropy are left out. None is given where a barrier is too low for the theory, or from a molecule that the method binds by under 3kT. They haven't been checked against measurements, and aren't rates of growth or etching.", "tables": [{"of": "From the surface before the step over the saddle. The products lie above this saddle, so the whole step can be far slower.", "rates": [{"celsius": 700, "log10_per_second": {"r²SCAN+rVV10": 2.7, "HSE06-D3(BJ)": 2.5, "rev-vdW-DF2": 4.2, "RPBE": 4.1, "ωB97M-V": 1.8}, "spread_in_decades": 2.4}, {"celsius": 900, "log10_per_second": {"r²SCAN+rVV10": 4.6, "HSE06-D3(BJ)": 4.4, "rev-vdW-DF2": 5.8, "RPBE": 5.8, "ωB97M-V": 3.8}, "spread_in_decades": 2.0}, {"celsius": 1100, "log10_per_second": {"r²SCAN+rVV10": 5.9, "HSE06-D3(BJ)": 5.7, "rev-vdW-DF2": 7.0, "RPBE": 6.9, "ωB97M-V": 5.2}, "spread_in_decades": 1.8}]}, {"of": "Backwards from the path's end over the saddle. The molecule can desorb instead, so this doesn't rank gases by how readily they react.", "rates": [{"celsius": 700, "log10_per_second": {"r²SCAN+rVV10": null, "HSE06-D3(BJ)": null, "rev-vdW-DF2": null, "RPBE": null, "ωB97M-V": 11.0}}, {"celsius": 900, "log10_per_second": {"r²SCAN+rVV10": null, "HSE06-D3(BJ)": null, "rev-vdW-DF2": null, "RPBE": null, "ωB97M-V": 11.1}}]}]}, "states": {"about": "All of these are r²SCAN+rVV10's, unless a key names another method. An atom's number is its place in the cell, and a bonded neighbour is any atom within about 1.3 times the sum of the covalent radii, which at a saddle can be a mere contact. Energies count from the surface before the step, with any arriving gas far away. An imaginary wavenumber is from DFT's curvature along a direction that the optimiser's model gave, so its size is a lower limit. Stiff vibrations are the harmonic ones above 1300 cm⁻¹, of the atoms around the reacting bonds alone. Atoms' moments are Hirshfeld's. A slab's gap and edges are those of the whole thin slab at its k-points, surface states and underside included, so they aren't the material's own. Those points omit Γ, so they can overstate even the slab's gap, and serve only to compare states. Where a molecule has no bound empty level, its LUMO is a state of its box. The dipole is the whole cell's, and is positive where its positive end is on top.", "in_order": [{"state": "the surface before the step", "is": "a minimum", "energy_eV": 0.0, "lengths_Å": {"H125–H126": 3.26, "Ga6–H125": 1.55, "Ga3–H126": 1.55}, "stiff_vibrations_per_cm": [1988, 1999], "bonded_neighbours_Å": {"Ga3": "H126 1.55, N13 1.96, N17 1.98, N15 2.01", "Ga6": "H125 1.55, N17 1.96, N20 1.99, N16 2.03", "H125": "Ga6 1.55", "H126": "Ga3 1.55"}, "bader_charges_e": {"Ga3": 1.48, "Ga6": 1.48, "H125": -0.36, "H126": -0.37}, "moments_muB": {"cell": 1.0, "Ga1": 0.56}, "gap_eV": {"r²SCAN+rVV10": 1.28, "HSE06-D3(BJ)": 1.82}, "band_edges_from_the_vacuum_eV": {"r²SCAN+rVV10": {"highest_filled": -5.26, "lowest_empty": -3.98}, "HSE06-D3(BJ)": {"highest_filled": -5.45, "lowest_empty": -3.63}}, "dipole_e_Å": 0.63}, {"state": "the path's start", "is": "a minimum", "energy_eV": 0.0, "lengths_Å": {"H125–H126": 3.17, "Ga6–H125": 1.54, "Ga3–H126": 1.55}}, {"state": "the saddle", "is": "a saddle", "energy_eV": 2.11, "lengths_Å": {"H125–H126": 0.81, "Ga6–H125": 2.35, "Ga3–H126": 1.98}, "angles_deg": {"Ga6–H125–H126": 149, "Ga3–H126–H125": 96}, "imaginary_wavenumber_per_cm": 215, "stiff_vibrations_per_cm": [3144], "bonded_neighbours_Å": {"Ga3": "N17 1.87, N15 1.90, N13 1.93, H126 1.98", "Ga6": "N17 2.11, N20 2.11, N16 2.28", "H125": "H126 0.81", "H126": "H125 0.81, Ga3 1.98"}, "bader_charges_e": {"Ga3": 1.6, "Ga6": 0.72, "H125": 0.08, "H126": -0.16}, "moments_muB": {"cell": 1.0, "Ga5": 0.56}, "gap_eV": {"r²SCAN+rVV10": 1.29, "HSE06-D3(BJ)": 1.81}, "dipole_e_Å": 0.71}, {"state": "the path's end", "is": "a minimum", "energy_eV": 2.07, "lengths_Å": {"H125–H126": 0.76, "Ga6–H125": 3.05, "Ga3–H126": 2.25}, "stiff_vibrations_per_cm": [4084], "bonded_neighbours_Å": {"Ga3": "N17 1.86, N15 1.89, N13 1.91", "Ga6": "N17 2.15, N20 2.16, N16 2.34", "H125": "H126 0.76", "H126": "H125 0.76"}, "bader_charges_e": {"Ga3": 1.62, "Ga6": 0.64, "H125": 0.02, "H126": -0.01}, "moments_muB": {"cell": 1.0, "Ga5": 0.56}, "gap_eV": {"r²SCAN+rVV10": 1.34, "HSE06-D3(BJ)": 1.87}, "dipole_e_Å": 0.73}, {"state": "the surface after the step", "is": "a minimum", "bonded_neighbours_Å": {"Ga3": "N13 1.88, N15 1.88, N17 1.88", "Ga6": "N17 1.99, N20 2.00, N16 2.03"}, "bader_charges_e": {"Ga3": 1.59, "Ga6": 1.11}, "moments_muB": {"cell": 1.0, "Ga5": 0.56, "Ga6": 0.5, "Ga1": -0.48}, "gap_eV": {"r²SCAN+rVV10": 1.31, "HSE06-D3(BJ)": 1.79}, "band_edges_from_the_vacuum_eV": {"r²SCAN+rVV10": {"highest_filled": -5.3, "lowest_empty": -3.99}, "HSE06-D3(BJ)": {"highest_filled": -5.49, "lowest_empty": -3.7}}, "dipole_e_Å": 0.68}, {"state": "the leaving gas", "is": "a molecule of H₂", "lengths_Å": {"H125–H126": 0.74}, "stiff_vibrations_per_cm": [4432], "bonded_neighbours_Å": {"H125": "H126 0.74", "H126": "H125 0.74"}, "bader_charges_e": {"H125": 0.0, "H126": 0.0}, "homo_lumo_gap_eV": {"r²SCAN+rVV10": 10.91, "HSE06-D3(BJ)": 11.49}}]}, "structures": {"about": "Positions in Å of the reacting groups and the atoms that hold them, with the vacuum along +z. The slab is periodic in its plane, so two bonded atoms may be printed a cell apart. The minima and saddles are r²SCAN+rVV10's.", "the path's start": "Ga3 0.92 1.61 16.53; Ga6 3.66 3.19 16.52; N13 1.84 0.00 15.77; N15 -0.90 1.58 15.77; N16 4.72 1.59 15.75; N17 1.86 3.17 15.77; N20 4.59 4.75 15.77; H125 3.74 3.08 18.06; H126 0.96 1.56 18.07", "the saddle": "Ga3 0.92 1.64 16.19; Ga6 3.62 3.17 16.85; N13 1.85 0.01 15.77; N15 -0.93 1.57 15.77; N16 4.77 1.56 15.72; N17 1.83 3.21 15.73; N20 4.58 4.74 15.81; H125 1.98 2.04 18.10; H126 1.24 1.71 18.14", "the path's end": "Ga3 0.92 1.63 16.12; Ga6 3.63 3.17 16.93; N13 1.85 0.00 15.78; N15 -0.93 1.57 15.76; N16 4.78 1.54 15.71; N17 1.83 3.22 15.76; N20 4.58 4.74 15.81; H125 1.27 1.83 18.33; H126 0.58 1.50 18.34"}, "notes_on_the_results": {"doubts": ["The program warned of the electronic state or energy of the surface after the step (changed order)."]}, "run_times": ["relaxations with the learned potential PET-MAD and D3(BJ) (126 atoms): 28 s on 8 vCPUs (Intel Xeon).", "search for the step's paths with the learned potential PET-MAD and D3(BJ) (126 atoms): 468 s on 16 vCPUs (Intel Xeon).", "r²SCAN+rVV10 relaxation in our DFT code, with the learned potential PET-MAD choosing the steps, 3 runs (124 to 126 atoms): 1,065 to 2,246 s each on 16 vCPUs (AMD EPYC 9755, Intel Xeon).", "r²SCAN+rVV10 single point in our DFT code, with a search for lower electronic states, 6 runs (124 to 126 atoms): 269 to 894 s each on 16 vCPUs (AMD EPYC, Intel Xeon).", "r²SCAN+rVV10 search for saddles and their ends in our DFT code, with the learned potential PET-MAD choosing the steps (126 atoms): 23,275 s on 16 vCPUs (Intel Xeon).", "r²SCAN+rVV10 relaxation of a molecule in our DFT code, with the learned potential PET-MAD choosing the steps (2 atoms): 35 s on 8 vCPUs (Intel Xeon).", "r²SCAN+rVV10 single point of a molecule in our DFT code, with a search for lower electronic states (2 atoms): 48 s on 8 vCPUs (Intel Xeon).", "rev-vdW-DF2 single point of a molecule in our DFT code, with a search for lower electronic states (2 atoms): 13 s on 8 vCPUs (AMD EPYC 9755).", "RPBE single point of a molecule in our DFT code, with a search for lower electronic states (2 atoms): 5 s on 8 vCPUs (AMD EPYC 9755).", "HSE06-D3(BJ) single point of a molecule in our DFT code, with a search for lower electronic states (2 atoms): 10 s on 8 vCPUs (AMD EPYC 9755).", "ωB97M-V single point of a molecule in our DFT code, with a search for lower electronic states (2 atoms): 42 s on 8 vCPUs (AMD EPYC 9755).", "rev-vdW-DF2 single point in our DFT code, with a search for lower electronic states (126 atoms): 555 s on 16 vCPUs (Intel Xeon).", "RPBE single point in our DFT code, with a search for lower electronic states (126 atoms): 172 s on 16 vCPUs (AMD EPYC).", "HSE06-D3(BJ) single point in our DFT code, with a search for lower electronic states (126 atoms): 25 s on one H100.", "ωB97M-V single point in our DFT code, with a search for lower electronic states (126 atoms): 71 s on one H100.", "rev-vdW-DF2 single points on 3 structures in our DFT code, with a search for lower electronic states (126 atoms): 846 s on 16 vCPUs (AMD EPYC).", "RPBE single points on 3 structures in our DFT code, with a search for lower electronic states (126 atoms): 692 s on 16 vCPUs (AMD EPYC).", "HSE06-D3(BJ) single points on 3 structures in our DFT code, with a search for lower electronic states (126 atoms): 86 s on one H100.", "ωB97M-V single points on 3 structures in our DFT code, with a search for lower electronic states (126 atoms): 224 s on one H100.", "r²SCAN+rVV10 force constants by finite differences in our DFT code, 4 runs (124 to 126 atoms): 2,025 to 3,334 s each on 16 vCPUs (AMD EPYC, Intel Xeon).", "r²SCAN+rVV10 force constants by finite differences in our DFT code (2 atoms): 32 s on 8 vCPUs (AMD EPYC 9755)."]}